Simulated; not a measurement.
{"formula": "Rb2BaHgCl6", "space_group": "P2_1/c", "property": "orbital make-up of the electronic states", "method": {"name": "r²SCAN+rVV10, with Löwdin's projections of the states", "program": "our DFT code", "known_error": "In our tests on 61 crystals, our DFT code and VASP agreed within 0.05 eV on a centre and 1 point on a share nine times in ten, but another choice of orbitals often changes a share by 10 to 60% of itself, and typically moves a centre by 0.1 eV, or by 0.3 for an early metal's d and 0.7 for a metal's p."}, "notes": ["Our DFT code projects the states on free atoms' orbitals, made orthogonal by Löwdin's method, and our own script averages over energy, so counts and shares are approximate.", "A shell's centre is the mean energy of the middle 80% of its filled states, over all its element's atoms, and its marks are the means around their 10% and 90% points. Its count includes its share of the bonds, so a formally empty shell has one too.", "Energies are from the valence-band top, and states are counted down to −17 eV. A shell may have gaps between its marks, so its centre is a mean and needn't be a level. Weight in a distant band can pull a mark far out, and the centre too.", "The shares of the highest filled and the lowest empty state are means over any states that are degenerate with them. Those within 0.3 eV can differ, since a flatter band nearby can outweigh that state.", "The empty d shell of Ba is projected on for the shares, and not for the counts.", "The d shell of Ba is wide enough to take in part of the neighbours' states, so its weight in the filled states can be too high.", "These states are calculated without spin–orbit coupling, which would split Ba 5p, Hg 5d and Rb 4p.", "The remaining notes are on the crystal's structure and ground state.", "The gap of a halide in r²SCAN+rVV10 is typically 25 to 35% too narrow, by our tests."], "caution": "Some of these results are doubtful; see the notes after them.", "structure": {"cell": {"a": 7.419, "b": 7.971, "c": 12.985, "beta": 123.65}, "sites": [["Rb", "4e", 0.2826, 0.0805, 0.7531], ["Ba", "2a", 0, 0, 0], ["Hg", "2d", 0.5, 0, 0.5], ["Cl", "4e", 0.1608, 0.0302, 0.2688], ["Cl", "4e", 0.2566, 0.68, 0.0525], ["Cl", "4e", 0.3849, 0.2084, 0.0569]], "relaxed_in": "r²SCAN+rVV10", "starting_structure": "a calculated one from the Alexandria database"}, "values": {"filled_shells": {"Rb 4p": {"electrons_per_atom": 6.0, "centre_eV": -8.62, "lower_mark_eV": -8.7, "upper_mark_eV": -8.6}, "Ba 5p": {"electrons_per_atom": 6.0, "centre_eV": -10.63, "lower_mark_eV": -11.3, "upper_mark_eV": -10.4}, "Hg 5d": {"electrons_per_atom": 10.0, "centre_eV": -4.81, "lower_mark_eV": -5.1, "upper_mark_eV": -3.1}, "Cl 3p": {"electrons_per_atom": 5.7, "centre_eV": -1.11, "lower_mark_eV": -2.6, "upper_mark_eV": -0.4}}, "shares_within_0.3_eV_of_the_valence_band_top_percent": {"Cl 3p": 82, "Hg 5d": 13, "Ba 5d": 2, "the rest": 3}, "shares_within_0.3_eV_of_the_conduction_band_bottom_percent": {"Cl 3p": 27, "Ba 5d": 8, "the rest": 65}, "shares_of_the_highest_filled_state_percent": {"Cl 3p": 83, "Hg 5d": 14, "the rest": 3}, "shares_of_the_lowest_empty_state_percent": {"Cl 3p": 22, "Ba 5d": 16, "the rest": 61}}, "ground_state": {"method": "r²SCAN+rVV10", "program": "our DFT code", "energy_above_hull_meV_per_atom": 69, "magnetic_order": "none"}, "notes_on_the_results": {"notes": ["The highest energy at which Rb 4p holds most of the states is −8.55 eV, and the next band begins 3.40 eV above that. The highest energy at which Ba 5p holds most of the states is −10.60 eV, and the next band begins 1.90 eV above that.", "The rest of the states lies in shells that aren't named, such as most elements' outer s, or in no orbital, as between the atoms. At the conduction-band bottom it is so large that the named shells are a poor description. Most metals' empty p shells aren't projected on, so their neighbours' counts and shares take in part of that weight."]}, "run_times": {"this_property": ["Our DFT code, r²SCAN+rVV10 single point with density of states, 2 runs (20 atoms, 48 k-points, 280-point k-mesh for the density of states): 68 to 75 s each on 16 vCPUs (Intel Xeon).", "Of these, the runs added for the analysis of the shells (methods run: r²SCAN+rVV10) used 20 vCPU-minutes.", "Of these, the runs added for the analysis of the band edges (methods run: r²SCAN+rVV10) used 18 vCPU-minutes.", "A calculation may also rest on runs that weren't added for it."]}}